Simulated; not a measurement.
{"formula": "SiC", "space_group": "P6_3mc", "property": "point defect", "of": {"defect": "interstitial Li"}, "method": {"name": "HSE06 supercell at one k-point, with the atoms relaxed from where r²SCAN left them after a search in PBEsol, and corrected for its size, with r²SCAN's changes of energy in a larger supercell of 228 atoms", "program": "VASP 6.6.1, with our DFT code for the band gap and the permittivities, and pydefect 0.10.1 for the correction", "known_error": "This sort of defect wasn't checked systematically, but donors' levels deeper than 0.1 eV were 0.3 eV from measured ones on average, and anion vacancies' 0.5 eV; those tests had no larger supercell and no relaxation in the hybrid."}, "notes": ["Charges from +1 to −1 were calculated, in a supercell of 108 atoms whose images lie 9.2 Å apart. There, at one mean-value k-point, away from Γ, VASP relaxed 23 defect structures with PBEsol, and then, with r²SCAN, the best at each charge that the defect held. A relaxation stops, often at its first step in the second functional, once it is predicted to gain under 4 meV more in the first or 8 meV in the second, and that gain is counted. One that runs out of steps may have up to 50 meV left. The size correction (after Kumagai and Oba) uses a static permittivity of 9.8 to 10.2 by axis.", "Only its likeliest places were calculated, so a lower one may have been missed. Only the nearest neighbours are listed, so longer bonds may be left out.", "The remaining notes are on the crystal's structure and ground state.", "The gap in r²SCAN is typically 20 to 30% too narrow, by our tests."], "caution": "Some of these results are doubtful; see the notes after them.", "values": {"host_band_gap_eV": 2.92, "stable_charges": [1, 0], "transition_levels": [{"charges": "+1/0", "above_valence_band_eV": null, "below_conduction_band_eV": null}]}, "structure": {"cell": {"a": 3.078, "c": 15.106}, "sites": [["Si", "2a", 0, 0, 0], ["Si", "2b", "1/3", "2/3", 0.1668], ["Si", "2b", "1/3", "2/3", 0.8333], ["C", "2a", 0, 0, 0.3746], ["C", "2b", "1/3", "2/3", 0.0418], ["C", "2b", "1/3", "2/3", 0.7083]], "relaxed_in": "r²SCAN", "starting_structure": "a measured one from the Crystallography Open Database"}, "ground_state": {"method": "r²SCAN", "program": "our DFT code", "energy_above_hull_meV_per_atom": 0, "magnetic_order": "none"}, "notes_on_the_results": {"notes": ["VASP then relaxed the perfect cell and two of the defect's structures in HSE06, on the same lattice. The perfect cell's atoms hardly moved. The valence-band top is the perfect cell's highest level, moved by r²SCAN's step from its k-point to the true top, and the gap of 2.9 eV is HSE06's by our DFT code.", "A carrier is widely spread in the hybrid. In so small a cell its exchange with itself and the size correction then make its level too deep, so that isn't settled.", "With r²SCAN, VASP also relaxed the states that are stable or nearly so in a larger supercell, of 228 atoms whose images lie 13.4 Å apart, and corrected them likewise. That changed their energies by −0.01 eV at +1 and −0.17 eV at 0. HSE06 wasn't run in that cell, and its energies at those charges are given the same changes.", "As the Fermi level rises through the gap, the defect's charge goes from +1 to 0. (+1/0) isn't settled, and came out 2.82 eV above the valence-band top and 0.09 eV below the conduction-band bottom. No negative state was found to be stable in the gap.", "Counting from the valence-band top, the study from r²SCAN's energies, in the same gap, has (+1/0) shallow, about 0.081 eV from the conduction-band bottom by a hydrogen-like model.", "At a charge of +1, it has 4 C at 1.89 Å and 6 Si at 2.26 Å. At a charge of 0, with one unpaired electron, it has 4 C at 1.89 Å and 6 Si at 2.26 Å.", "The defect's own relaxation in HSE06 gained 0.00 eV at +1 and 0.00 eV at 0. At a charge of 0 a carrier has a wide orbital, which in so small a cell gains up to 0.12 eV too much by exchange with itself, so it may be bound that much less.", "HSE06 often makes so wide a gap too narrow, by a few tenths of an eV or, in the widest, by over 2 eV, so levels may lie further from one edge or both than is given, and one just inside the true gap may be missed.", "The remaining notes are on the crystal's structure and ground state.", "One structure of this formula that might lie lower, SiC (a second form in space group R3m, with 98 atoms in its primitive cell), went uncalculated, so the energy above the hull may be too low."]}, "run_times": {"this_property": ["Our DFT code, r²SCAN single point (12 atoms, 128 k-points): 3 s on 4 vCPUs (AMD EPYC).", "Our DFT code, HSE06 single point (12 atoms, 128 k-points): 12 s on 16 vCPUs (AMD EPYC).", "Our DFT code, r²SCAN single point with band energies (12 atoms, 200 k-points, bands at 4 k-points): 6 s on 4 vCPUs (AMD EPYC).", "Our DFT code, r²SCAN DFPT Γ-point phonons, permittivity and Born charges with their ground state (12 atoms, 128 k-points, 128-point k-mesh for the density and further k-points of its own for the field's response): 23 s on 16 vCPUs (AMD EPYC).", "pydefect, finite-size charge corrections, 24 runs: 1 to 4 s each on 4 vCPUs, summing to 68 s.", "Its runs, timed or not, include those on the perfect crystal, and the semilocal search for the defect's structures."]}}